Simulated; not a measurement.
{"formula": "AgSeS", "space_group": "R3m", "property": "plasma frequency and Fermi velocity", "method": {"name": "r²SCAN", "program": "The DFT code and BoltzTraP2 26.3.1", "known_error": "In our tests on 28 metals, its plasma frequencies missed the measured ones by 13% in the median and were mostly too high, most of all in the magnets Fe and FeSn, at 1.7 and 2.6 times the measured."}, "notes": ["BoltzTraP2 interpolated the bands from 366 irreducible k-points. The sums over the Fermi surface are at 300 K, without spin–orbit coupling. The plasma frequency is Drude's, unscreened. All electrons are taken to have one mean free path λ, which isn't calculated. Correlations that make electrons heavier are left out."], "caution": "The crystal's structure or ground state is in some doubt; see the notes after the results.", "structure": {"cell": {"a": 4.066, "c": 14.407}, "sites": [["Ag", "3a", 0, 0, 0], ["Se", "3a", 0, 0, 0.4329], ["S", "3a", 0, 0, 0.5831]], "relaxed_in": "r²SCAN", "starting_structure": "a calculated one from the Alexandria database"}, "values": {"plasma_frequency_eV": 4.77, "rms_fermi_velocity_1e5_m_per_s": 6.56, "resistivity_times_mean_free_path_1e-16_ohm_m2": 14.7, "lowest_plasma_frequency_eV": 4.59, "highest_plasma_frequency_eV": 5.12, "resistivity_times_mean_free_path_along_best_axis_1e-16_ohm_m2": 12.6, "resistivity_times_mean_free_path_along_worst_axis_1e-16_ohm_m2": 15.9}, "ground_state": {"method": "r²SCAN", "program": "dft", "energy_above_hull_meV_per_atom": 44, "magnetic_order": "none"}, "notes_on_the_results": {"notes": ["The plasma frequency is 4.59 eV in the ab plane and 5.12 along c, with a root mean square of 4.77. On their own k-mesh, these sums have 0.46 states per eV and atom at the Fermi level.", "The resistivity times λ is 15.9 × 10⁻¹⁶ Ω m² in the ab plane and 12.6 along c, with a harmonic mean of 14.7.", "The remaining notes are on the crystal's structure and ground state.", "Another structure of this formula, one from Alexandria in space group P2/m, lies 29 meV per atom below the crystal."]}, "run_times": {"this_property": ["r²SCAN single point with band energies, 3 runs (3 atoms, 675 k-points): from 15 s (bands at 320 k-points) to 27 s (bands at 366 k-points) on 4 vCPUs (Intel Xeon), summing to 59 s.", "BoltzTraP2, band interpolation and Boltzmann transport, 2 runs (3 atoms, 2 bands): 6 s (144 irreducible k-points) and 6 s (366 irreducible k-points) on 4 vCPUs (AMD EPYC).", "Together these used 4.7 vCPU-minutes."]}}